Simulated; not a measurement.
{"formula": "Nb14MoPt", "space_group": "P4/mmm", "property": "electric field gradients and quadrupole couplings", "method": {"name": "r²SCAN", "program": "dft", "known_error": "In our tests on 74 crystals, 83 quadrupole couplings of various elements lay typically 10% from the measured ones, and within 25% four times in five, though small ones can be far off."}, "notes": ["Spin–orbit coupling is left out, which can move the gradients at and beside Pt. In our tests it moved some heavy elements' by next to nothing, and Bi's in Bi₂Se₃ by over half."], "caution": "Some of these results are doubtful; see the notes after them.", "structure": {"cell": {"a": 6.541, "c": 6.565}, "sites": [["Nb", "1a", 0, 0, 0], ["Nb", "1c", 0.5, 0.5, 0], ["Nb", "2e", 0, 0.5, 0.5], ["Nb", "2f", 0, 0.5, 0], ["Nb", "8r", 0.2474, 0.2474, 0.252], ["Mo", "1b", 0, 0, 0.5], ["Pt", "1d", 0.5, 0.5, 0.5]], "relaxed_in": "r²SCAN", "starting_structure": "a calculated one from the Alexandria database"}, "values": {"sites": null}, "ground_state": {"method": "r²SCAN", "program": "dft", "energy_above_hull_meV_per_atom": 0, "magnetic_order": "none"}, "notes_on_the_results": {"notes": ["The gradients are for atoms at rest. Vzz is the tensor's principal value of largest size, in 10²¹ V/m², and η its asymmetry. A site's number counts its element's sites in the structure's order. None is given as a value, since a gradient at Pt didn't settle.", "The gradient at Pt didn't settle, since its Vzz of about +0.28 changes by 0.38 on a coarser mesh of k-points.", "Vzz at other sites: Nb1 +0.47, Nb2 +10.2, Nb3 +10.4, Nb4 −0.44, Nb5 +1.51 (with η = 0.96, so of unsure sign), Mo −0.29. Vzz at Nb1, Nb4 and Mo is unsure, since it changes much with the k-points.", "At another element's site that isn't called unsure, a coarser mesh of k-points may change the gradient by up to a quarter, or by 0.04 × 10²¹ V/m² where it is small."]}, "run_times": {"this_property": ["r²SCAN single point with electric field gradients (16 atoms, 686 k-points, 800 eV cutoff): 47 s on 16 vCPUs (AMD EPYC).", "r²SCAN single point with electric field gradients (16 atoms, 320 k-points, 800 eV cutoff): 78 s on 4 vCPUs (AMD EPYC).", "Together these used 18 vCPU-minutes."]}}